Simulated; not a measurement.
{"formula": "Pt2SnSb", "space_group": "P-6m2", "property": "relaxed structure and formation energy", "method": {"name": "r²SCAN", "program": "our DFT code", "known_error": "On compounds other than oxides and halides in our tests, it missed measured formation enthalpies by 0.06 eV per atom and volumes by 1.6% on average. Its competing phases and elements may have used one too. Put on one zero, their energies agreed within 0.13 meV per atom in nine of ten, but about one magnetic run in fifty ended in another state."}, "notes": ["A learned potential took the relaxation's first steps, and DFT finished it. No distortion of lower symmetry was looked for, except any that an order of spins or orbitals brings, so the crystal may be unstable against one.", "The values with spin–orbit coupling rest on a further run, with no atom moved. All the others leave it out. In our tests on six compounds, our DFT code and VASP differed by 0.01 eV per atom on average in the coupling's effect on the formation energy.", "The hull is built from a list of measured and predicted phases of these elements, in the same method. Most of those were relaxed by a learned potential and then loosely by DFT, which in a few left the potential's cell as it was.", "In our tests the cohesive energies of 22 transition metals missed by 0.4 eV per atom on average, and a compound carries its elements' errors in proportion.", "The states at the Fermi level are averaged over about 0.1 eV.", "The formation energy is relative to fcc Pt, grey Sn and rhombohedral Sb.", "Our list of phases has no other structure of this formula, so none was compared.", "r²SCAN puts grey tin, the reference for Sn, about 0.1 eV per atom too far below white tin, the metal (against the real difference in Mehl et al., arXiv:2010.07168). So a metal's formation energy can be about 0.1 eV too high for each Sn atom, as our fit to measured intermetallics also finds, with a wide scatter. That changes its energy above the hull only where elemental Sn is a competing phase."], "structure": {"cell": {"a": 4.158, "c": 5.487}, "sites": [["Pt", "2g", 0, 0, 0.25], ["Sn", "1c", "1/3", "2/3", 0], ["Sb", "1f", "2/3", "1/3", 0.5]], "relaxed_in": "r²SCAN", "before_relaxation": {"source": "a calculated one, made by putting other elements into a structure from the Materials Project or the Crystallography Open Database and relaxing it with the learned potential PET-OMat", "space_group": "P-6m2", "cell": {"a": 4.209, "c": 5.498}, "sites": [["Pt", "2g", 0, 0, 0.2501], ["Sn", "1c", "1/3", "2/3", 0], ["Sb", "1f", "2/3", "1/3", 0.5]]}}, "values": {"formation_energy_eV_per_atom": -0.526, "energy_above_hull_meV_per_atom": 0, "cohesive_energy_eV_per_atom": 4.82, "band_gap_eV": 0.0, "states_at_fermi_level_per_eV_per_atom": 0.36, "unenhanced_sommerfeld_coefficient_mJ_per_K2_per_mol_of_atoms": 0.84, "density_g_per_cm3": 12.74, "volume_Å3_per_atom": 20.54, "magnetic_order": "none", "formation_energy_with_spin_orbit_eV_per_atom": -0.49, "band_gap_with_spin_orbit_eV": 0.0, "states_at_fermi_level_with_spin_orbit_per_eV_per_atom": 0.36, "dimensions_of_bonding": 3, "is_polar": false, "nearest_neighbours_Å": {"Pt–Pt": 2.74, "Pt–Sb": 2.77, "Pt–Sn": 2.77}, "neighbours": {"Pt": "2 Pt at 2.74 Å, 3 Sb at 2.77 Å and 3 Sn at 2.77 Å", "Sn": "6 Pt at 2.77 Å", "Sb": "6 Pt at 2.77 Å"}, "shortest_distances_of_other_pairs_Å": {"Sn–Sb": 3.65}, "lowest_mixture_of_other_formulas": [{"formula": "PtSb2", "space_group": "Pa-3", "share_of_atoms": 0.375, "formation_energy_eV_per_atom": -0.53, "structure_is_from": "the Materials Project"}, {"formula": "PtSn", "space_group": "P6_3/mmc", "share_of_atoms": 0.375, "formation_energy_eV_per_atom": -0.607, "structure_is_from": "the Materials Project"}, {"formula": "Pt3Sn", "space_group": "Pm-3m", "share_of_atoms": 0.25, "formation_energy_eV_per_atom": -0.393, "structure_is_from": "the Materials Project"}], "energy_above_that_mixture_meV_per_atom": -1}, "notes_on_the_results": {"notes": ["The relaxed crystal is itself among the listed phases, one from OQMD.", "No lower state came from starting with parallel spins."]}, "run_times": {"relaxation_and_ground_state": ["The learned potential PET-MAD, first guess at the structure, which DFT may not use (4 atoms): 11 s on 4 vCPUs (AMD EPYC).", "Our DFT code, r²SCAN single point, 4 runs (4 atoms): from 9 s (567 k-points, light settings) to 13 s (567 k-points, spin-polarised, light settings) on 4 vCPUs (AMD EPYC), summing to 42 s.", "Our DFT code, r²SCAN relaxation (4 atoms, 567 k-points, 4 steps): 13 s on 4 vCPUs (AMD EPYC).", "Our DFT code, r²SCAN relaxation (4 atoms, 3,072 k-points, 4 steps): 16 s on 16 vCPUs (AMD EPYC).", "Our DFT code, r²SCAN single point with band energies (4 atoms, 700 k-points, bands at 218 k-points): 15 s on 4 vCPUs (AMD EPYC).", "Our DFT code, r²SCAN single point with density of states (4 atoms, 2,156 k-points): 18 s on 4 vCPUs (AMD EPYC).", "Our DFT code, r²SCAN+SOC single point with density of states (4 atoms, 2,156 k-points): 34 s on 16 vCPUs (AMD EPYC).", "Together these used 20 vCPU-minutes."]}}